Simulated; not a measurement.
{"formula": "BiSc3S6", "space_group": "P2_1/m", "property": "core-level shift in X-ray photoemission", "of": {"line": "Bi 4f", "reference": "bismuth, in space group 166"}, "method": {"name": "r²SCAN without spin–orbit coupling, with a core electron taken out of one atom in a supercell of 60 atoms, and the valence electrons relaxed (ΔSCF). Our own script subtracts the reference crystal's result", "program": "VASP 6.6.1, with our DFT code and pydefect 0.10.1 for a charged supercell's images", "known_error": "In our tests on 31 lines of mostly covalent crystals with a gap and no oxygen or halogen, it missed the measured shifts by 0.3 eV on average, usually too high, and by about 0.9 in diamond, AlN and ZnS, while in ionic oxides most shifts were about 1 eV too high."}, "notes": ["The hole leaves the supercell charged. The screening part includes a correction of +0.21 eV for its periodic images, with the electrons' permittivity of 8.6 to 9.6 that our DFT code gives in r²SCAN.", "Counted from the valence band's top, as the known error's measurements of such crystals are too, a shift tells as much of that top as of the atom's charge. Counted from the Fermi level, as most spectra are, the line would lie higher by up to that top's real distance from the conduction band. The top is r²SCAN's, whose error differs between kinds of state, so a small shift between two crystals with unlike tops may be the functional's.", "A positive shift is a higher binding energy than the reference's. The initial-state part is from the level's depth in the ground state, and the screening part is positive where the hole is screened less well than in the reference. Satellites, vibrations and surfaces are left out.", "The level's depth is from the crystal's own cell, and the screening part from two runs of the supercell with the same settings, with the hole and without. There the hole's atom is a species of its own, and the others may have softer PAW files.", "The reference was calculated at its measured structure.", "The remaining notes are on the crystal's structure and ground state.", "Without spin–orbit coupling, the gap in r²SCAN of a compound of Pb, Bi or Po can be far wider than the real one, as it is in PbTe and Bi₂Te₃.", "With spin–orbit coupling a gap in r²SCAN is usually too narrow, so it needn't be nearer the real one than the gap without."], "caution": "Some of these results are doubtful; see the notes after them.", "values": {"binding_energy_from_the_valence_band_top_eV": 157.7, "binding_energy_shift_eV": 0.7, "initial_state_part_eV": 0.19, "screening_part_eV": 0.51, "counted_from": "the valence band's top", "reference_counted_from": "the Fermi level"}, "structure": {"cell": {"a": 10.748, "b": 3.813, "c": 10.882, "beta": 109.63}, "sites": [["Bi", "2e", 0.0355, 0.25, 0.1917], ["Sc", "2e", 0.1607, 0.25, 0.5858], ["Sc", "2e", 0.4416, 0.25, 0.337], ["Sc", "2e", 0.6693, 0.25, 0.9953], ["S", "2e", 0.1223, 0.25, 0.97], ["S", "2e", 0.3911, 0.25, 0.5576], ["S", "2e", 0.4801, 0.25, 0.1144], ["S", "2e", 0.7215, 0.25, 0.7715], ["S", "2e", 0.7976, 0.25, 0.247], ["S", "2e", 0.9197, 0.25, 0.5837]], "relaxed_in": "r²SCAN", "starting_structure": "a calculated one from the Alexandria database"}, "ground_state": {"method": "r²SCAN", "program": "our DFT code", "energy_above_hull_meV_per_atom": 47, "magnetic_order": "none"}, "notes_on_the_results": {"notes": ["In the supercell of the reference, bismuth, the hole raises the Fermi level by 0.3 eV, so these energies may all be too low by up to that much."]}, "run_times": {"this_property": ["Our DFT code, r²SCAN DFPT permittivity and Born charges with their ground state (20 atoms, 48 k-points, further k-points of its own for the field's response): 58 s on 16 vCPUs (Intel Xeon).", "pydefect, image-charge correction: 2 s on 4 vCPUs (Intel Xeon).", "Its runs, timed or not, include those on its reference."]}}